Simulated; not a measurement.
{"formula": "Ca2AlTaO6", "space_group": "P2_1/c", "property": "electronic permittivity and Born charges", "method": {"name": "HSE06 perturbation theory, with the ions held, on the structure from r²SCAN", "program": "dft", "known_error": "In our tests of HSE06 on 19 crystals without moments, the electronic permittivity was typically 2% from the measured one, and at worst 35% too low."}, "notes": ["The indices and the reflectance, at normal incidence, hold well below the gap and above the vibrations, and the polarisability is by Clausius and Mossotti's relation. A single permittivity is a mean over directions, and the single index and the reflectance follow from the mean electronic permittivity. The principal indices are listed lowest first, and the birefringence is their spread.", "Tensors have x along a and y in the plane of a and b, and a Born tensor is that of the atom at its site's listed position, with a row for each direction of the field. An element's sites are numbered in the structure's order.", "The structure's stability wasn't tested in HSE06.", "The values leave out spin–orbit coupling.", "The remaining notes are on the crystal's structure and ground state.", "In a wide-gap oxide of Ti, V, Nb, Ta, Mo or W, the gap in r²SCAN is typically 0 to 15% below the measured edge of absorption, by our tests."], "values": {"electronic_permittivity": 3.81, "refractive_index": 1.95, "principal_refractive_indices": [1.947, 1.951, 1.959], "birefringence": 0.012, "reflectance_below_the_gap": 0.104, "electronic_polarisability_Å3_per_formula_unit": 12.8, "electronic_permittivity_tensor": [[3.83, 0, 0.02], [0, 3.81, 0], [0.02, 0, 3.8]], "born_charges_e": [{"site": "Ca", "mean": 2.45, "tensor": [[2.49, 0.1, 0.09], [0.11, 2.43, 0.03], [-0.07, 0.11, 2.43]]}, {"site": "Al", "mean": 3.78, "tensor": [[3.75, 0.24, -0.33], [-0.2, 3.81, 0.02], [0.3, 0.08, 3.78]]}, {"site": "Ta", "mean": 6.04, "tensor": [[6.08, 0.16, 0.21], [-0.01, 6.0, -0.09], [-0.06, -0.05, 6.05]]}, {"site": "O1", "mean": -2.45, "tensor": [[-2.96, 0.85, -0.14], [0.9, -2.53, 0.17], [-0.18, 0.08, -1.86]]}, {"site": "O2", "mean": -2.46, "tensor": [[-2.5, -0.89, -0.18], [-0.89, -3.02, -0.27], [-0.2, -0.19, -1.86]]}, {"site": "O3", "mean": -2.45, "tensor": [[-1.94, 0.01, 0.29], [0.08, -1.79, 0.08], [0.34, 0.12, -3.63]]}]}, "structure": {"cell": {"a": 5.362, "b": 5.424, "c": 9.298, "beta": 125.08}, "sites": [["Ca", "4e", 0.2416, 0.0359, 0.749], ["Al", "2a", 0, 0, 0], ["Ta", "2d", 0.5, 0, 0.5], ["O", "4e", 0.1707, 0.2174, 0.4628], ["O", "4e", 0.2449, 0.7091, 0.4622], ["O", "4e", 0.317, 0.0162, 0.2451]], "relaxed_in": "r²SCAN", "starting_structure": "a calculated one from the Open Quantum Materials Database"}, "ground_state": {"method": "r²SCAN", "program": "dft", "energy_above_hull_meV_per_atom": 0, "magnetic_order": "none"}, "notes_on_the_results": {"notes": ["The field's k-mesh was a little too coarse. So the response is corrected by two thirds of the change that r²SCAN shows from that mesh to a converged one, since HSE06's electronic permittivity changed by about that share in our tests. Uncorrected, its mean is 3.78."]}, "run_times": {"this_property": ["HSE06 single point (20 atoms, 12 k-points): 19 s on 16 vCPUs (AMD EPYC).", "HSE06 DFPT permittivity and Born charges with their ground state (20 atoms, 12 k-points): 3.2 min on 16 vCPUs (AMD EPYC).", "r²SCAN DFPT permittivity and Born charges with their ground state, 2 runs (20 atoms): 17 s (12 k-points) and 61 s (36 k-points, 144-point k-mesh for the field's response in a reduced basis) on 16 vCPUs (AMD EPYC).", "Together these used 78 vCPU-minutes."]}}